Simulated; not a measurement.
{"formula": "Cu3Si", "space_group": "Imm2", "property": "plasma frequency and Fermi velocity", "method": {"name": "r²SCAN", "program": "The DFT code and BoltzTraP2 26.3.1", "known_error": "In our tests on 28 metals, its plasma frequencies missed the measured ones by 13% in the median and were mostly too high, most of all in the magnets Fe and FeSn, at 1.7 and 2.6 times the measured."}, "notes": ["BoltzTraP2 interpolated the bands from 645 irreducible k-points. The sums over the Fermi surface are at 300 K, without spin–orbit coupling. The plasma frequency is Drude's, unscreened. All electrons are taken to have one mean free path λ, which isn't calculated. Correlations that make electrons heavier are left out."], "caution": "The crystal's structure or ground state is in some doubt; see the notes after the results.", "values": {"plasma_frequency_eV": 7.29, "rms_fermi_velocity_1e5_m_per_s": 9.97, "resistivity_times_mean_free_path_1e-16_ohm_m2": 9.47, "lowest_plasma_frequency_eV": 7.16, "highest_plasma_frequency_eV": 7.51, "resistivity_times_mean_free_path_along_best_axis_1e-16_ohm_m2": 8.68, "resistivity_times_mean_free_path_along_worst_axis_1e-16_ohm_m2": 10.3}, "structure": {"cell": {"a": 2.636, "b": 8.103, "c": 4.37}, "sites": [["Cu", "2a", 0, 0, 0], ["Cu", "4d", 0, 0.2455, 0.3454], ["Si", "2b", 0, 0.5, 0.004]], "relaxed_in": "r²SCAN", "starting_structure": "a calculated one from the Alexandria database"}, "ground_state": {"method": "r²SCAN", "program": "dft", "energy_above_hull_meV_per_atom": 62, "magnetic_order": "none"}, "notes_on_the_results": {"notes": ["The plasma frequency is 7.51 eV along a, 7.18 along c and 7.16 along b, with a root mean square of 7.29. On their own k-mesh, these sums have 0.24 states per eV and atom at the Fermi level.", "The resistivity times λ is 8.68 × 10⁻¹⁶ Ω m² along a, 9.58 along c and 10.3 along b, with a harmonic mean of 9.47.", "The remaining notes are on the crystal's structure and ground state.", "Another structure of this formula, one built by analogy in space group Pmmn, lies 50 meV per atom below the crystal."]}, "run_times": {"this_property": ["r²SCAN single point with band energies, 3 runs (4 atoms, 960 k-points): from 11 s (bands at 249 k-points) to 15 s (bands at 645 k-points) on 4 vCPUs (AMD EPYC), summing to 39 s.", "BoltzTraP2, band interpolation and Boltzmann transport, 2 runs (4 atoms, 3 bands): 6 s (249 irreducible k-points) and 7 s (645 irreducible k-points) on 4 vCPUs (Intel Xeon).", "Together these used 3.5 vCPU-minutes."]}}